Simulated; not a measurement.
{"molecule": "BH2Br", "what": "The cross section and rate for the ionisation of bromoborane by electrons, with its polarisability, in the gas", "formula": "H2BBr", "about": "Each species is calculated as one molecule in vacuum, in its lowest form found. Molecules are chosen to fill series, and some have never been made.", "series": ["The ions of MH2Br, in the gas", "The ions of BBrX2, in the gas", "The ions of BH2X, in the gas", "The ions of BHₙBr, in the gas", "The ions of BH₃₋ₙBrₙ, in the gas"], "method": {"structure": "The lowest form found of the neutral, a singlet, from starts that the learned potential OrbMol-v2 proposed. It was relaxed in ωB97X-D3(BJ), in PySCF.", "cross_section": "The binary-encounter-Bethe (BEB) model of Kim and Rudd (Phys. Rev. A 50, 3954), a formula with no fitted constant, on the binding and kinetic energies of Hartree–Fock orbitals from PySCF 2.15.1. Those are in def2-TZVP. The level with the largest share (95%) of the orbital that ωB97X-D3(BJ)'s ion lacks is moved to ωB97M-V's vertical ionisation energy, as is any that lies above that, and the others keep Hartree–Fock's energies, which are often too deep. The rates depend strongly on those levels, so they're rougher than the peak. It's the total over all the ions that a collision gives, but leaves out excitation followed by autoionisation. Orbitals of like energies are listed together. Atoms beyond Ne have that basis uncontracted, and SBKJC core potentials, after Huo and Kim (Chem. Phys. Lett. 319, 576). Ionisation from those cores is left out.", "on_G₀W₀'s_levels": "The same sum, on ωB97X-D3(BJ)'s orbitals in that basis, with their binding energies from PySCF's G₀W₀ (density-fitted, by analytic continuation), and with no level moved. Each estimates a band of the photoelectron spectrum, without spin–orbit coupling, though beyond about 20 eV a real band often breaks up into satellites. Levels that DFT puts deeper than 40 eV only keep DFT's energies, and are marked so. A level's make-up is Löwdin's, in the free atoms' orbitals.", "dipole_and_polarisability": "ωB97M-V without its VV10 term, in PySCF, with all electrons in x2c-TZVPPall and diffuse functions. The polarisability is the electronic part alone, from the dipole in small static fields."}, "checks_against_measurements": ["On 13 measured peak cross sections of main-group molecules (etchants, CO2 and halides of Si, Ga, Ge and Sn), BEB on Hartree–Fock's levels is off by a mean of 1.54 Å² (20.6%), and it misses the limits that were set beforehand (20% in values, 50% in their differences, and 85% of those with the right sign). Its mean signed error is -9.8%, and its largest is 3.71 Å². Its differences between related molecules are 38% off, and 10 of the 11 that are clearly not zero have the right sign. On those 13, BEB on G₀W₀'s levels is off by 22.7%, and misses the limits too. On 7 more (alcohols, oxides of nitrogen and C2H2), which are too few to judge, the two are off by 12.5% and 20.6%, or 16.1% and 19.5% with a rough value for SiMe4.", "The rates, and the cross sections away from the peak, aren't checked.", "On 240 measured photoelectron bands up to 20 eV, of 50 small closed-shell molecules with no metal (matched in order), G₀W₀ is off by a mean of 0.24 eV (1.6%) and at most 1.0 eV, which passes the limit of 3% that was set beforehand. On 58 measured first bands of closed shells, many with heavy atoms, G₀W₀ is off by a mean of 0.15 eV (1.3%) and at most 0.5 eV, which passes the limit of 3% that was set beforehand. Radicals' aren't checked.", "On 16 measured polarisabilities (of hydrides, halides, three metallocenes and OsO4), ωB97M-V is off by a mean of 0.31 Å³ (3.6%), which passes the limit of 6% that was set beforehand, as do its trends. It had no case like this one, so this counts as unchecked."], "vertical_ionisation_energy_eV": {"ωB97M-V": 10.78, "PBE0-D3(BJ)": 10.71, "r²SCAN-D4": 10.65, "B2GP-PLYP-D3(BJ)": 10.83, "CCSD(T)": 10.9}, "Hartree–Fock_orbitals_[binding_eV,kinetic_eV,electrons]": [[11.1, 19.5, 2, "moved to the ionisation energy"], [11.9, 17.1, 2], [13.7, 20.8, 2], [15.0, 18.9, 2], [19.1, 23.5, 2], [28.7, 14.1, 2], [208.7, 296.8, 2]], "BEB_cross_section_Å²": {"12 eV": 0.182, "15 eV": 1.05, "20 eV": 2.73, "30 eV": 4.91, "50 eV": 6.41, "70 eV": 6.55, "100 eV": 6.17, "200 eV": 4.64, "500 eV": 2.61, "1000 eV": 1.55}, "its_peak": {"eV": 64, "Å²": 6.57}, "BEB_rate_coefficient_for_Maxwellian_electrons_m³_per_s": {"kT = 2 eV": {"value": 1.5e-16, "with_the_methods'_highest_and_lowest_ionisation_energies": [1.4e-16, 1.6e-16]}, "kT = 3 eV": {"value": 1.4e-15, "with_the_methods'_highest_and_lowest_ionisation_energies": [1.3e-15, 1.4e-15]}, "kT = 5 eV": {"value": 9.4e-15, "with_the_methods'_highest_and_lowest_ionisation_energies": [9.3e-15, 9.6e-15]}, "kT = 10 eV": {"value": 4.9e-14, "with_the_methods'_highest_and_lowest_ionisation_energies": [4.8e-14, 5e-14]}}, "on_G₀W₀'s_levels": {"G₀W₀_levels_[binding_eV,kinetic_eV,electrons,make-up]": [[10.9, 20.0, 2, "83% Br 4p"], [11.8, 17.4, 2, "88% Br 4p"], [13.4, 21.1, 2, "57% Br 4p, 20% B 2p"], [14.3, 18.8, 2, "42% B 2p, 36% H 1s"], [17.8, 24.3, 2, "38% B 2s, 34% H 1s"], [24.7, 14.4, 2, "79% Br 4s"], [188.1, 296.3, 2, "99% B 1s", "DFT's"]], "BEB_cross_section_Å²": {"12 eV": 0.18, "15 eV": 1.13, "20 eV": 2.91, "30 eV": 5.21, "50 eV": 6.77, "70 eV": 6.9, "100 eV": 6.47, "200 eV": 4.85, "500 eV": 2.72, "1000 eV": 1.62}, "its_peak": {"eV": 63, "Å²": 6.92}, "BEB_rate_coefficient_for_Maxwellian_electrons_m³_per_s": {"kT = 2 eV": 1.5e-16, "kT = 3 eV": 1.4e-15, "kT = 5 eV": 1e-14, "kT = 10 eV": 5.2e-14}, "agreement": "Its first level, at 10.88 eV, is 1% above ωB97M-V's vertical ionisation energy without its spin–orbit shift. Its peak is 5% above that on Hartree–Fock's levels, and its rate at kT = 3 eV is 5% above theirs."}, "in_ωB97M-V": {"dipole_moment_D": 0.58, "mean_polarisability_Å³": 5.54}, "atoms_in_ωB97X-D3(BJ)_Å": "B 0.000 0.000 0.000; H 0.176 0.733 -0.919; H 0.831 -0.271 0.805; Br -1.714 -0.785 0.194", "run_times": ["ωB97X-D3(BJ) relaxations of a neutral species, with its vibrations, and its single points in four functionals and with spin–orbit coupling, and its ions at that structure, its Hartree–Fock orbitals and its dipole in small fields, in PySCF (4 atoms): 76 s on 4 vCPUs (AMD EPYC).", "ωB97X-D3(BJ) single points of a neutral and its cation, with the neutral's Hartree–Fock orbitals and G0W0 levels, in PySCF (4 atoms): 13 s on 4 vCPUs (AMD EPYC)."]}